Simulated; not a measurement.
{"material": "amorphous Ge₁₅Se₄₅Te₄₀", "nominal_atomic_percent": {"Ge": 15.0, "Se": 45.0, "Te": 40.0}, "how_its_cells_were_made": "A learned potential (a NEP) cooled 6 melts of about 100 atoms (starting temperature 1200 K) at 0.7 K/ps, under 0.3 GPa, and another, PET-MAD, annealed them. VASP, in r²SCAN+rVV10 without spin, then relaxed each glass's atoms and volume at 0 K. The melts were cooled under a load, which was chosen to bring six trial glasses near their measured densities. So fast a quench leaves more disorder than a real glass has, and the composition may really crystallise or unmix.", "cell": "Number 4 of 6. One cell's values scatter about the glass's.", "atoms_in_the_cell": {"Ge": 15, "Se": 45, "Te": 40}, "structure": {"method": "A learned potential's quench, last relaxed in r²SCAN+rVV10 by our DFT code.", "cubic_cell_side_angstrom": 14.868, "positions_angstrom": {"Ge": [[10.33, 14.48, 3.82], [10.76, 1.22, 6.34], [11.16, 3.13, 3.37], [14.15, 3.09, 1.27], [13.73, 11.04, 9.55], [2.51, 4.99, 6.79], [14.27, 0.1, 9.84], [8.6, 5.7, 4.47], [7.49, 12.55, 14.23], [1.83, 12.55, 11.3], [0.28, 14.49, 1.12], [4.48, 11.21, 12.22], [13.65, 3.86, 9.98], [13.64, 0.52, 13.61], [0.3, 6.04, 12.17]], "Se": [[10.54, 7.09, 4.44], [10.31, 9.69, 13.19], [3.35, 0.33, 4.63], [6.61, 12.19, 12.02], [11.1, 1.12, 2.1], [2.39, 7.03, 11.68], [4.84, 8.99, 13.02], [1.68, 14.8, 10.47], [11.69, 3.29, 5.68], [12.61, 0.09, 11.53], [8.15, 8.35, 9.46], [2.68, 8.35, 13.71], [8.76, 0.78, 5.17], [12.5, 10.59, 5.22], [2.9, 12.51, 13.44], [3.47, 11.35, 10.06], [14.13, 2.07, 8.43], [2.23, 9.31, 1.77], [10.51, 1.21, 8.68], [0.2, 9.61, 8.15], [0.55, 3.74, 11.56], [9.57, 13.49, 13.88], [3.84, 11.71, 6.38], [7.03, 13.83, 9.07], [13.1, 13.62, 0.27], [12.74, 2.61, 14.27], [12.12, 14.38, 5.38], [12.83, 4.6, 2.52], [13.87, 5.97, 8.86], [9.02, 4.03, 2.78], [13.37, 7.02, 10.93], [9.74, 12.39, 2.99], [5.26, 10.42, 0.96], [1.12, 0.57, 13.96], [7.59, 10.47, 0.52], [4.96, 3.27, 14.68], [2.41, 6.6, 8.55], [14.67, 11.42, 11.7], [11.54, 3.58, 11.08], [1.18, 4.44, 0.72], [1.87, 12.96, 1.97], [4.22, 5.39, 5.27], [11.62, 10.08, 9.84], [6.75, 6.95, 3.51], [14.85, 1.34, 2.74]], "Te": [[9.25, 8.02, 7.12], [3.82, 3.25, 12.34], [12.01, 9.25, 1.78], [9.98, 4.77, 9.39], [5.66, 14.02, 0.76], [14.44, 10.48, 3.5], [5.58, 2.51, 7.15], [10.27, 7.03, 1.66], [5.28, 8.01, 6.36], [4.57, 5.8, 0.11], [13.11, 8.67, 6.85], [9.56, 13.68, 8.64], [8.93, 2.01, 12.57], [8.98, 6.68, 11.22], [8.45, 4.32, 14.0], [6.03, 2.74, 3.0], [10.69, 5.95, 13.79], [6.99, 6.84, 0.96], [5.12, 11.97, 3.01], [7.31, 2.47, 10.4], [14.61, 6.4, 14.7], [3.51, 1.9, 2.52], [0.25, 4.74, 5.55], [3.42, 9.95, 4.39], [6.03, 10.64, 7.23], [10.5, 11.76, 11.78], [13.5, 13.21, 8.14], [12.71, 9.21, 14.0], [5.72, 14.59, 7.04], [7.64, 0.83, 1.64], [4.92, 6.87, 8.86], [2.91, 2.63, 8.1], [5.15, 1.08, 11.43], [1.53, 1.1, 6.18], [7.97, 4.88, 6.8], [8.07, 11.53, 4.93], [9.78, 10.83, 7.02], [0.96, 12.77, 4.33], [0.48, 7.39, 4.74], [2.82, 7.15, 3.05]]}}, "density": {"method": "The volume that VASP's r²SCAN+rVV10 gave after the learned potential's quench.", "known_error": "It was about 4% under the measured density in 32 chalcogenide glasses and films.", "g_per_cm3": 4.92}, "thermal_conductivity": {"method": "Calculated by the harmonic theory of Allen and Feldman, in r²SCAN+rVV10 without spin, by our plane-wave PAW DFT code. That relaxed the cell's atoms again at its volume, to 0.003 eV/Å, and found its force constants by perturbation theory, at 300 eV and Γ. They were interpolated to 4×4×4 wavevectors. The long-ranged forces of the Born charges are left out in this cell, where the filled and empty levels at that k-point, which may be a defect's, lie within 0.5 eV, and the levels there are smeared by 0.05 eV. A mode's diffusivity sums its couplings to the others by the heat flux, and we gave that sum's delta function a Gaussian's standard deviation of 0.31 meV, which is four spacings of the lower half of the modes. The modes have Bose–Einstein statistics, and the structure is frozen at every temperature. Anharmonicity, the long free paths of sound waves, any electrons' heat and a film's interfaces are left out.", "known_error": "It usually reads low, and it failed its check on changes. For about 35 chalcogenide glasses and films at room temperature, it gave a median of about 0.75 of the measured value, and 0.6 to 1.15 for eight in ten. Most bulk selenides read about 0.7, as did Ge₂Sb₂Te₅, the best-measured film, while one laboratory's films and two Te-rich glasses mostly read high. It followed the changes among bulk Ge–Ga–Se glasses, but among like tellurides it did worse than assuming none. Other temperatures are unchecked, and many such glasses soften or crystallise below 600 K.", "cautions": ["Some of these results are doubtful; see the notes after them."], "at_300_k_w_per_m_k": 0.14, "along_x_y_and_z_at_300_k_w_per_m_k": [0.129, 0.131, 0.16], "by_temperature_w_per_m_k": {"100 K": 0.131, "150 K": 0.136, "200 K": 0.138, "250 K": 0.139, "300 K": 0.14, "400 K": 0.14, "500 K": 0.141, "600 K": 0.141}, "notes_on_the_results": {"cautions": ["In this cell, some interpolated modes away from Γ are imaginary, and are left out."]}}, "run_times": ["r²SCAN+rVV10 relaxation, perturbation theory and Allen–Feldman sums in our DFT code (100 atoms): 2,991 s on 16 vCPUs (AMD EPYC)."]}